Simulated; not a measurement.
{"title": "HCl breaking the Si–Ge back bond of (*Ge)₂(*GeH)SiH, on Si(100)-(2×1), with one H on each dimer atom", "sort": "cleavage of a back bond", "process": "chemical etching, by neutral molecules or atoms in a vacuum, with no ions, light or solvent", "equation": "(*Ge)₂(*GeH)SiH + HCl(g) → (*Ge)(*GeH)SiHCl + *GeH", "notation": "A star marks an atom that is bound to the rest of the solid, a dot a dangling bond, and (g) one molecule or atom in the gas.", "surface": "Si(100)-(2×1), with one H on each dimer atom. Ge took the place of three of the Si atoms that bind the reacting atom to the solid.", "molecules": ["HCl, hydrogen chloride"], "series": [{"series": "A molecule breaks one of a surface atom's bonds (the proton's relay: none; the surface: Si(100)-(2×1), with one H on each dimer atom; the site: 1; the bond: to *Ge (a back bond); the atom's end groups: H; the atom's bonds to the solid: 3; the atom's replaced neighbours: 3 Ge)", "what_changes": "the etchant", "here": "HCl"}, {"series": "A molecule breaks one of a surface atom's bonds (the etchant: HCl; the proton's relay: none; the surface: Si(100)-(2×1), with one H on each dimer atom; the site: 1; the atom's end groups: H; the atom's bonds to the solid: 3; the atom's replaced neighbours: 3 Ge; the kind of bond: one to the solid)", "what_changes": "the bond", "here": "to *Ge (a back bond)"}, {"series": "A molecule breaks one of a surface atom's bonds (the etchant: HCl; the proton's relay: none; the surface: Si(100)-(2×1), with one H on each dimer atom; the site: 1; the atom's end groups: H; the atom's bonds to the solid: 3; the kind of bond: one to the solid)", "what_changes": "the atom's replaced neighbours, and where an atom has unlike bonds the one that breaks", "here": "3 Ge, bond to *Ge (a back bond)"}], "method": {"slab": "The slab was cut from the bulk crystal, with 7 atomic layers and an H-capped back. The lowest 2 layers and their H are held. For this record DFT relaxed all but the 32 held atoms of the slab's 80 (Ge₃Si₅₃H₂₄), in a periodic cell of 10.87 by 10.87 Å at 90° (1.18 nm²) that is 27.5 Å high.", "dft": "Plane-wave PAW DFT, with a cutoff of 510 eV (around which the plane waves fade out), a 2×2 mesh of k-points shifted from Γ by 0.5 and 0.5 of a step, Gaussian smearing of 0.01 eV and a dipole correction. Each gas is one molecule in a box, at the same cutoff. Structures were converged on r²SCAN+rVV10's own forces, to 0.03 eV/Å unless a doubt says otherwise, by our optimiser, in which a learned potential only chooses the next point. Each energy is then a single point with a search for lower electronic states, magnetic ones included. The values in HSE06-D3(BJ), rev-vdW-DF2, RPBE and ωB97M-V are such single points on r²SCAN+rVV10's structures, and not those methods' own minima or saddles. RPBE has no dispersion term, so can put a state that dispersion binds, as it does a large adsorbed molecule, far too high.", "search": "Paths were searched with the potential PET-MAD (PET-MAD-S 1.6, learned from r²SCAN without spin), with D3(BJ) added. From 2 choices of reacting atoms it relaxed 286 poses with the bonds half made, tried to climb from 4 of them to saddles, and drove the bonds from 30 other starts, and found 11 paths, repeats included. 3 of the lowest paths were then tried in DFT. The record gives one that runs downhill from the gas if there is one, and otherwise the lowest, preferring those without side reactions. Each saddle has a negative curvature in DFT, and was followed down on both sides. A lower path, or another reaction altogether, may exist. Any barrier between the gas and the path's start wasn't searched for in DFT. Beside those counts, a second search from 23 new starts, with another learned potential, offered DFT two further paths. The path that is given came from it.", "zero_point_terms": "They are harmonic, from the vibrations of 12 atoms at and around the reacting bonds, with all the others held.", "warnings": "The optimiser's points go through the program's interface for dynamics, which can warn of a trajectory's energy whenever the search jumps to an unrelated structure. A real change of electronic state at a given structure shows against its single point, and is then listed as a doubt."}, "known_errors": ["Where 17 saddles from the same search were set against experiments, mostly for small molecules on silicon and metals, r²SCAN+rVV10's energy from the gas was off by 0.38 eV on average (70% of their mean size), and too low in 16. Against seven measured activation energies of eliminations from silanes, halodisilanes and germanes in the gas, r²SCAN+rVV10 with zero-point terms was off by 0.18 eV on average (8%), and missed our mark on the changes between like reactions (0.28 eV off, or about 100% of their mean size). On those molecules ωB97M-V (7%) and CCSD(T) (5%) met our marks. The highest step of one atom's removal didn't predict the measured activation energies of eight whole etches of Si and SiO₂, and missed our mark. Three of those, all by halogens or their atoms, had a stage for which no path to a stable product was found, and the other five were off by 0.8 eV on average (about 80%).", "In a random 44 steps with a whole barrier, a harder search from another seed moved that by a mean 0.04 eV (3%), and lowered no highest saddle by over 0.05 eV, but in two it found only a barrier 0.3 or 0.5 eV (5 or 48%) higher. Of eight with a partial or stray path, it lowered one by 1.05 eV (75% of those barriers' mean). Of 11 with no barrier, it gave a saddle in one. ", "Energies are electronic ones, extrapolated to no smearing, with no zero-point, thermal or entropy terms and no spin–orbit coupling. They hold for this slab and coverage, and the slab's size wasn't varied for this case."], "doubts": ["This is the flat monohydride, whereas a wafer that was last cleaned in HF is rougher and richer in H.", "Some of these results are doubtful; see the notes after them."], "reacting_bonds": {"mechanism_searched": "The reacting Si atom gains Cl, and the Ge atom from which it parts gains H.", "site_and_mechanism": "directly", "bonds_to_form": ["Si49–Cl81", "Ge41–H82"], "bonds_to_break": ["Cl81–H82", "Si49–Ge41"]}, "outcome": "Two saddles were found on the path.", "values": [{"quantity": "barrier, with further reactions", "definition": "The energy of saddle 2 less that of the path's start. It's the path's largest rise from a minimum to a later saddle. It isn't that of the equation as written, since other bonds have changed too (in saddle 2, Si50–H82 formed, and Ge41–Si50 parted or parting).", "eV": {"r²SCAN+rVV10": 1.35, "HSE06-D3(BJ)": 1.43, "rev-vdW-DF2": 1.21, "RPBE": 1.53, "ωB97M-V": 1.41}, "agreement": "The slab's 4 methods with dispersion span 0.22 eV, or 16% of r²SCAN+rVV10's value.", "zero_point_term_to_add_eV": {"r²SCAN+rVV10": -0.01}}, {"quantity": "saddle's energy from the gas, with further reactions", "definition": "The energy of saddle 2 less that of the reactants apart. It's negative where the saddle lies below the gas's level. It isn't that of the equation as written, since other bonds have changed too (in saddle 2, Si50–H82 formed, and Ge41–Si50 parted or parting).", "eV": {"r²SCAN+rVV10": 1.18, "HSE06-D3(BJ)": 1.21, "rev-vdW-DF2": 1.05, "RPBE": 1.68, "ωB97M-V": 1.22}, "agreement": "The slab's 4 methods with dispersion agree on the sign, and span 0.17 eV, or 14% of r²SCAN+rVV10's value. RPBE, without dispersion, has the same sign as r²SCAN+rVV10.", "zero_point_term_to_add_eV": {"r²SCAN+rVV10": 0.02}}, {"quantity": "reverse barrier, with further reactions", "definition": "The energy of saddle 2 less that of the path's end. It's the largest such rise on the way back from the path's end. It isn't that of the equation as written, since other bonds have changed too (in saddle 2, Si50–H82 formed, and Ge41–Si50 parted or parting; in the path's end, Si50–H82 formed, and Ge41–Si50 parted).", "eV": null, "withheld_because": ["The path's end isn't the equation's product, since Si49–Ge41 formed again as it relaxed."]}, {"quantity": "largest rise, with further reactions", "definition": "Each method's own largest rise from one state to a later one, between the reactants and the products, among the states that it calculated. In r²SCAN+rVV10 it's from the path's start to saddle 2. It isn't that of the equation as written, since other bonds have changed too (in saddle 2, Si50–H82 formed, and Ge41–Si50 parted or parting).", "eV": {"r²SCAN+rVV10": 1.35, "HSE06-D3(BJ)": 1.43, "rev-vdW-DF2": 1.21, "RPBE": 1.68, "ωB97M-V": 1.42}, "agreement": "The slab's 4 methods with dispersion span 0.22 eV, or 16% of r²SCAN+rVV10's value.", "zero_point_term_to_add_eV": {"r²SCAN+rVV10": -0.01}}, {"quantity": "adsorption energy", "definition": "The energy of the path's start less that of the reactants apart. It's negative where the gas binds, before it reacts. Only places near the reacting sites were searched.", "eV": {"r²SCAN+rVV10": -0.17, "HSE06-D3(BJ)": -0.22, "rev-vdW-DF2": -0.17, "RPBE": 0.14, "ωB97M-V": -0.19}, "agreement": "The slab's 4 methods with dispersion agree on the sign, and span 0.05 eV, or 29% of r²SCAN+rVV10's value. RPBE, without dispersion, has the opposite sign to r²SCAN+rVV10.", "zero_point_term_to_add_eV": {"r²SCAN+rVV10": 0.03}}, {"quantity": "reaction energy, with further reactions", "definition": "The energy of the path's end less that of the reactants apart. It's negative where the step releases energy. The product is the minimum in which this path ends, and may not be the lowest. It isn't that of the equation as written, since other bonds have changed too (in the path's end, Si50–H82 formed, and Ge41–Si50 parted).", "eV": null, "withheld_because": ["The path's end isn't the equation's product, since Si49–Ge41 formed again as it relaxed."]}, {"quantity": "reaction energy to the lowest product found", "definition": "The same equation's energy, to the lowest product found, which was built from another form of it by exchanging the places of unlike groups on one or two atoms, and relaxed by DFT. No path to that product was calculated. This case's series take this value. Its route or site: directly. In it Ge41 is bonded to H82, Si37, Si34 and Si50; Si49 is bonded to H73, Cl81, Ge52 and Ge48; Cl81 is bonded to Si49; H82 is bonded to Ge41.", "eV": {"r²SCAN+rVV10": -0.17, "HSE06-D3(BJ)": -0.14, "rev-vdW-DF2": -0.15, "RPBE": 0.27, "ωB97M-V": -0.19}, "agreement": "The slab's 4 methods with dispersion agree on the sign, and span 0.05 eV, or 29% of r²SCAN+rVV10's value. RPBE, without dispersion, has the opposite sign to r²SCAN+rVV10."}], "notes": ["No rate is given, since the barrier or the vibrations that were calculated don't support one.", "HSE06-D3(BJ)'s values are less sure, since the program warned of the path's end (dispersion reference change)."], "states": {"about": "All of these are r²SCAN+rVV10's, unless a key names another method. An atom's number is its place in the cell, and a bonded neighbour is any atom within about 1.3 times the sum of the covalent radii, which at a saddle can be a mere contact. Energies count from the surface before the step, with any arriving gas far away. An imaginary wavenumber is from DFT's curvature along a direction that the optimiser's model gave, so its size is a lower limit. Stiff vibrations are the harmonic ones above 1300 cm⁻¹, of the atoms around the reacting bonds alone. Bader's charges are left out where their basins were doubtful, and on a slab with covalent bonds between like atoms, where their signs can mislead. Löwdin's are on another scale, and are too positive by the electrons that their orbitals miss, as their mean shows. A slab's gap and edges are those of the whole thin slab at its k-points, surface states and underside included, so they aren't the material's own. Those points omit Γ, so they can overstate even the slab's gap, and serve only to compare states. Where a molecule has no bound empty level, its LUMO is a state of its box. The dipole is the whole cell's, and is positive where its positive end is on top.", "in_order": [{"state": "the surface before the step", "is": "a minimum", "lengths_Å": {"Si49–Ge41": 2.38}, "stiff_vibrations_per_cm": [2065, 2161, 2164], "bonded_neighbours_Å": {"Ge41": "Si49 2.38, Si50 2.39, Si37 2.39, Si34 2.41", "Si49": "H73 1.49, Ge48 2.38, Ge41 2.38, Ge52 2.44"}, "loewdin_charges_e": {"Ge41": -0.1, "Si49": 0.23, "mean of all atoms": 0.04}, "gap_eV": {"r²SCAN+rVV10": 1.69, "HSE06-D3(BJ)": 2.12}, "band_edges_from_the_vacuum_eV": {"r²SCAN+rVV10": {"highest_filled": -5.19, "lowest_empty": -3.5}, "HSE06-D3(BJ)": {"highest_filled": -5.43, "lowest_empty": -3.31}}, "dipole_e_Å": 0.04}, {"state": "the arriving gas", "is": "a molecule of HCl", "lengths_Å": {"Cl81–H82": 1.28}, "stiff_vibrations_per_cm": [2972], "bonded_neighbours_Å": {"Cl81": "H82 1.28", "H82": "Cl81 1.28"}, "loewdin_charges_e": {"Cl81": -0.19, "H82": 0.28, "mean of all atoms": 0.05}, "homo_lumo_gap_eV": {"r²SCAN+rVV10": 7.77, "HSE06-D3(BJ)": 8.29}}, {"state": "the path's start", "is": "a minimum", "energy_eV": -0.17, "lengths_Å": {"Si49–Cl81": 4.02, "Ge41–H82": 3.52, "Cl81–H82": 1.29, "Si49–Ge41": 2.39}, "stiff_vibrations_per_cm": [2066, 2085, 2189, 2810], "bonded_neighbours_Å": {"Ge41": "Si49 2.39, Si50 2.39, Si37 2.40, Si34 2.41", "Si49": "H73 1.49, Ge48 2.38, Ge41 2.39, Ge52 2.44", "Cl81": "H82 1.29", "H82": "Cl81 1.29"}, "loewdin_charges_e": {"Ge41": -0.1, "Si49": 0.24, "Cl81": -0.18, "H82": 0.26, "mean of all atoms": 0.04}, "gap_eV": {"r²SCAN+rVV10": 1.69, "HSE06-D3(BJ)": 2.12}, "dipole_e_Å": -0.03}, {"state": "saddle 1", "is": "a saddle", "energy_eV": 1.11, "lengths_Å": {"Si49–Cl81": 3.61, "Ge41–H82": 1.75, "Cl81–H82": 2.07, "Si49–Ge41": 2.38}, "angles_deg": {"H82–Cl81–Si49": 58, "Ge41–Si49–Cl81": 59, "Cl81–H82–Ge41": 110, "Si49–Ge41–H82": 94}, "imaginary_wavenumber_per_cm": 281, "stiff_vibrations_per_cm": [1471, 2076, 2186, 2219], "bonded_neighbours_Å": {"Ge41": "H82 1.75, Si49 2.38, Si37 2.40, Si34 2.41, Si50 2.80", "Si49": "H73 1.48, Ge41 2.38, Ge48 2.39, Ge52 2.43", "Cl81": "none", "H82": "Si50 1.66, Ge41 1.75"}, "loewdin_charges_e": {"Ge41": 0.14, "Si49": 0.26, "Cl81": -0.56, "H82": 0.06, "mean of all atoms": 0.04}, "gap_eV": {"r²SCAN+rVV10": 1.66, "HSE06-D3(BJ)": 2.09}, "dipole_e_Å": -0.26, "other_bonds_since_the_reactants": "Si50–H82 formed"}, {"state": "intermediate 1", "is": "a minimum", "energy_eV": 1.01, "lengths_Å": {"Si49–Cl81": 3.6, "Ge41–H82": 1.72, "Cl81–H82": 2.65, "Si49–Ge41": 2.37}, "other_bonds_since_the_reactants": "Si46–Cl81 and Si50–H82 formed, and Ge41–Si50 parted"}, {"state": "saddle 2", "is": "a saddle", "energy_eV": 1.18, "lengths_Å": {"Si49–Cl81": 2.84, "Ge41–H82": 1.73, "Cl81–H82": 3.05, "Si49–Ge41": 2.38}, "angles_deg": {"H82–Cl81–Si49": 63, "Ge41–Si49–Cl81": 70, "Cl81–H82–Ge41": 73, "Si49–Ge41–H82": 96}, "imaginary_wavenumber_per_cm": 55, "stiff_vibrations_per_cm": [1802, 2062, 2176, 2224], "bonded_neighbours_Å": {"Ge41": "H82 1.73, Si49 2.38, Si37 2.40, Si34 2.41", "Si49": "H73 1.48, Ge41 2.38, Ge48 2.39, Ge52 2.44", "Cl81": "none", "H82": "Si50 1.58, Ge41 1.73"}, "loewdin_charges_e": {"Ge41": 0.21, "Si49": 0.32, "Cl81": -0.54, "H82": -0.04, "mean of all atoms": 0.04}, "gap_eV": {"r²SCAN+rVV10": 1.43, "HSE06-D3(BJ)": 1.9}, "dipole_e_Å": -0.19, "other_bonds_since_the_reactants": "Si50–H82 formed, and Ge41–Si50 parted"}, {"state": "the path's end", "is": "a minimum", "lengths_Å": {"Si49–Cl81": 2.1, "Ge41–H82": 1.78, "Cl81–H82": 2.99, "Si49–Ge41": 2.75}, "stiff_vibrations_per_cm": [1782, 2019, 2059, 2179], "bonded_neighbours_Å": {"Ge41": "H82 1.78, Si37 2.42, Si34 2.43, Si49 2.75", "Si49": "H73 1.51, Cl81 2.10, Ge48 2.42, Ge52 2.44, Ge41 2.75", "Cl81": "Si49 2.10", "H82": "Si50 1.57, Ge41 1.78"}, "loewdin_charges_e": {"Ge41": 0.04, "Si49": 0.49, "Cl81": -0.26, "H82": -0.06, "mean of all atoms": 0.04}, "gap_eV": {"r²SCAN+rVV10": 1.25, "HSE06-D3(BJ)": 1.64}, "dipole_e_Å": -0.14, "other_bonds_since_the_reactants": "Si50–H82 formed, and Ge41–Si50 parted"}]}, "structures": {"about": "Positions in Å of the reacting groups and the atoms that hold them, with the vacuum along +z. The minima and saddles are r²SCAN+rVV10's. The slab is periodic in its plane, so two bonded atoms may be printed a cell apart.", "the path's start": "Si34 2.70 8.17 12.49; Si37 5.45 5.43 12.24; Ge41 4.14 6.73 13.77; Ge48 1.42 4.01 13.75; Si49 3.23 4.91 15.02; Si50 6.00 7.65 14.95; Ge52 4.96 3.19 14.99; H73 2.85 5.25 16.42; Cl81 2.70 8.15 17.33; H82 3.95 8.10 17.01", "saddle 1": "Si34 2.65 8.20 12.48; Si37 5.51 5.42 12.23; Ge41 4.00 6.61 13.68; Ge48 1.39 3.99 13.74; Si49 3.20 4.84 15.05; Si50 6.16 7.71 15.08; Ge52 4.95 3.16 14.99; H73 2.85 5.27 16.43; Cl81 2.85 8.29 16.05; H82 4.51 7.61 15.03", "saddle 2": "Si34 2.63 8.20 12.48; Si37 5.51 5.43 12.24; Ge41 3.91 6.52 13.65; Ge48 1.41 3.97 13.79; Si49 3.19 4.82 15.14; Si50 6.27 7.77 15.14; Ge52 4.96 3.15 14.98; H73 3.01 4.97 16.60; Cl81 1.85 7.25 15.75; H82 4.75 7.45 14.85", "the path's end": "Si34 2.70 8.17 12.44; Si37 5.43 5.46 12.27; Ge41 3.76 6.40 13.74; Ge48 1.39 3.97 13.81; Si49 3.02 4.45 15.53; Si50 6.26 7.73 15.17; Ge52 5.03 3.15 15.05; H73 2.50 3.42 16.50; Cl81 2.96 6.04 16.91; H82 4.78 7.29 14.90"}, "notes_on_the_results": {"doubts": ["By intermediate 1, Ge41–Si50 parted too. The equation doesn't show that, and the energies include it.", "By the path's end, Si50–H82 formed too. The equation doesn't show that, and the energies include it.", "Another proposed path, which might be lower, came to nothing in DFT. It reacted in another way first."]}, "run_times": ["r²SCAN+rVV10 relaxation, with the learned potential PET-MAD choosing the steps, 10 runs (80 to 82 atoms): 27 to 331 s each on 16 vCPUs (AMD EPYC, AMD EPYC 9755, Intel Xeon, Intel Xeon 6975P-C).", "r²SCAN+rVV10 single point, with a search for lower electronic states, 15 runs (80 to 82 atoms): 50 to 141 s each on 16 vCPUs (AMD EPYC, AMD EPYC 9755, Intel Xeon, Intel Xeon 6975P-C).", "search for the step's paths with the learned potential PET-MAD and D3(BJ), 2 runs (82 atoms): 1,399 to 1,676 s each on 16 vCPUs (AMD EPYC, Intel Xeon).", "starts for a second search with the learned potential PET-MAD and D3(BJ), 2 runs (82 atoms): 169 to 258 s each on 8 vCPUs (AMD EPYC, Intel Xeon).", "searches for saddles and their ends with a learned potential, and not DFT, 2 runs (82 atoms): 64 to 83 s each on one shared H100.", "single points on a second search's paths with the learned potential PET-MAD and D3(BJ), 2 runs (82 atoms): 31 to 46 s each on 4 vCPUs (AMD EPYC, Intel Xeon).", "r²SCAN+rVV10 relaxation of a molecule in the DFT code, with the learned potential PET-MAD choosing the steps (2 atoms): 11 s on 8 vCPUs (AMD EPYC).", "r²SCAN+rVV10 single point of a molecule in the DFT code, with a search for lower electronic states (2 atoms): 14 s on 8 vCPUs (AMD EPYC).", "r²SCAN+rVV10 search for saddles and their ends in the DFT code, with the learned potential PET-MAD choosing the steps, 2 runs (82 atoms): 2,637 to 3,692 s each on 16 vCPUs (AMD EPYC 9755, Intel Xeon).", "search for the lowest product with the learned potential PET-MAD and D3(BJ) (82 atoms): 161 s on 16 vCPUs (AMD EPYC).", "rev-vdW-DF2 single point, with a search for lower electronic states, 6 runs (80 to 82 atoms): 41 to 112 s each on 16 vCPUs (AMD EPYC, AMD EPYC 9755, Intel Xeon, Intel Xeon 6975P-C).", "RPBE single point, with a search for lower electronic states, 6 runs (80 to 82 atoms): 41 to 63 s each on 16 vCPUs (AMD EPYC, AMD EPYC 9755, Intel Xeon, Intel Xeon 6975P-C).", "HSE06-D3(BJ) single point, with a search for lower electronic states, 2 runs (82 atoms): 14 to 15 s each on one H100.", "ωB97M-V single point, with a search for lower electronic states, 3 runs (80 to 82 atoms): 33 to 41 s each on one H100.", "rev-vdW-DF2 single point of a molecule in the DFT code, with a search for lower electronic states (2 atoms): 8 s on 8 vCPUs (AMD EPYC).", "RPBE single point of a molecule in the DFT code, with a search for lower electronic states (2 atoms): 5 s on 8 vCPUs (AMD EPYC).", "HSE06-D3(BJ) single point of a molecule in the DFT code, with a search for lower electronic states (2 atoms): 11 s on 8 vCPUs (AMD EPYC).", "ωB97M-V single point of a molecule in the DFT code, with a search for lower electronic states (2 atoms): 29 s on 8 vCPUs (AMD EPYC).", "HSE06-D3(BJ) single point, with a search for lower electronic states (80 atoms): 12 s on one H200.", "ωB97M-V single point, with a search for lower electronic states (80 atoms): 27 s on one H200.", "HSE06-D3(BJ) single point, with a search for lower electronic states, 3 runs (80 to 82 atoms): 360 to 760 s each on 16 vCPUs (Intel Xeon).", "ωB97M-V single point, with a search for lower electronic states, 2 runs (82 atoms): 736 to 1,333 s each on 16 vCPUs (AMD EPYC, Intel Xeon).", "r²SCAN+rVV10 force constants by finite differences in the DFT code, 8 runs (80 to 82 atoms): 336 to 1,526 s each on 16 vCPUs (AMD EPYC, AMD EPYC 9R45, Intel Xeon).", "r²SCAN+rVV10 force constants by finite differences in the DFT code (2 atoms): 21 s on 8 vCPUs (AMD EPYC).", "rev-vdW-DF2 single points on 4 structures in the DFT code, with a search for lower electronic states (82 atoms): 344 s on 16 vCPUs (AMD EPYC 9755).", "RPBE single points on 4 structures in the DFT code, with a search for lower electronic states (82 atoms): 129 s on 16 vCPUs (AMD EPYC).", "HSE06-D3(BJ) single points on 4 structures in the DFT code, with a search for lower electronic states (82 atoms): 58 s on one H100.", "ωB97M-V single points on 4 structures in the DFT code, with a search for lower electronic states (82 atoms): 140 s on one H100."]}